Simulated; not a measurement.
{"formula": "NiCr2O4", "space_group": "Fd-3m", "property": "relaxed structure and ground state", "method": {"name": "PBE", "program": "dft", "in_general": "The crystal is relaxed with density functional theory in a plane-wave PAW code, using PBE, a GGA functional, with spin. DFT starts from a learned potential's guess (PET-MAD or PET-OMat) where that lies near the starting structure, and from the starting structure too where the guess goes far. A few collinear magnetic orders are tried wherever a moment survives, and the relaxation keeps the starting symmetry unless such an order lowers it. All this is at 0 K, for perfectly ordered crystals, without zero-point energy, spin–orbit coupling, a Hubbard U or long-range dispersion forces.", "caveats": ["The ground state's runs didn't search the filling of the open d or f shell, so a state of lower energy, perhaps with a gap, may have been missed."]}, "values": {"volume_Å3_per_atom": 10.33, "density_g_per_cm3": 5.2, "formation_energy_eV_per_atom": -1.592, "band_gap_eV": 0.0, "magnetic_order": "ferrimagnetic", "net_spin_moment_μB_per_formula_unit": 4.0, "largest_atomic_spin_moment_μB": 2.29}, "structure": {"origin_choice": 2, "cell": {"a": 8.333}, "sites": [["Ni", "8a", 0.125, 0.125, 0.125], ["Cr", "16d", 0.5, 0.5, 0.5], ["O", "32e", 0.2622, 0.2622, 0.2622]], "relaxed_in": "PBE", "starting_structure": "a measured one from the Crystallography Open Database", "before_relaxation": {"space_group": "Fd-3m", "origin_choice": 2, "cell": {"a": 8.309}, "sites": [["Ni", "8a", 0.125, 0.125, 0.125], ["Cr", "16d", 0.5, 0.5, 0.5], ["O", "32e", 0.2615, 0.2615, 0.2615]]}}, "measured": ["Measured at 302 K: a = 8.309 Å (Ueno et al., Acta Crystallographica C, 1999; COD 2009226). The relaxed volume is 0.9% larger. In the measured cell, the relaxed fractional coordinates put every atom within 0.01 Å of its measured place."], "notes_on_the_results": {"notes": ["Relaxed NiCr₂O₄: space group Fd-3m, 14 atoms in the primitive cell, 10.33 Å³ per atom, 5.20 g/cm³", "Neighbours: Ni has 4 O at 1.98 Å [NiO₄ tetrahedron]. Cr has 6 O at 1.99 Å [CrO₆ octahedron, angles 84 to 96°]. O has 1 Ni at 1.98 Å and 3 Cr at 1.99 Å. The shortest Cr–Cr distance is 2.95 Å, Ni–Cr 3.45 Å and Ni–Ni 3.61 Å.", "Formation energy: −1.592 eV per atom, from ferromagnetic fcc Ni (space group Fm-3m), antiferromagnetic bcc Cr (space group Im-3m) and O₂ molecules.", "Magnetism: undecided, since the lowest states are too close to rank with confidence. One has a net moment of 1.0 μB per formula unit, and the results here are for another, which is ferrimagnetic, with a net moment of 4.00 μB per formula unit (μ₀M = 0.644 T). Spins are parallel out to 2.95 Å, and opposed in all of the Cr–Ni pairs at 3.45 Å and in none of the Ni–Ni pairs at 3.61 Å. The moments within atomic spheres, whose radii are about 0.4 of each atom's shortest bond and so grow with it, are Ni −1.27, Cr 2.29, O −0.06 μB.", "This is the lowest state found from 19 collinear starts. On the structure relaxed from parallel spins, rougher runs with fewer k-points give the states these energies in meV per Ni or Cr atom, by the share of pairs that are opposed: this order (none of Cr–Cr at 2.96 Å, all of Cr–Ni at 3.47 Å and none of Ni–Ni at 3.62 Å), −184; half of Cr–Cr at 2.96 Å, 3/4 of Cr–Ni at 3.47 Å and none of Ni–Ni at 3.62 Å, −174; 2/3 of Cr–Cr at 2.96 Å, half of Cr–Ni at 3.47 Å and half of Ni–Ni at 3.62 Å, −143; parallel, 0. With each relaxed and with the full k-points, this state lies 166 meV per Ni or Cr atom below parallel spins. The list leaves out further states, from −139 up.", "Band gap (PBE): none, so it is a metal. The density of states at the Fermi level, averaged over about 0.1 eV, is 0.63 per eV per atom. Its spin polarisation is 100%, in favour of the majority spin. It is a half-metal: the minority spin has a gap of 1.60 eV, with the Fermi level 1.08 eV above the gap's lower edge."]}, "run_times": {"this_calculation": ["PBE single point, 15 runs: from 6 s (14 atoms, 4×4×4 k-mesh, spin-polarised) to 38 s (28 atoms, 64 k-points, spin-polarised, light settings) on 4 vCPUs (Intel Xeon), summing to 4.0 min.", "PBE single point, 2 runs (spin-polarised): 7 s (14 atoms, 676 k-points) and 32 s (28 atoms, 64 k-points, light settings) on 16 vCPUs.", "PBE relaxation, 4 runs (14 atoms, spin-polarised): from 15 s to 98 s (both of those: 7×7×7 k-mesh, 5 steps) on 16 vCPUs, summing to 3.7 min.", "PBE single point, 7 runs (14 atoms, spin-polarised): from 9 s (5×5×5 k-mesh, light settings) to 49 s (9×9×9 k-mesh) on 4 vCPUs (Intel Xeon), summing to 2.7 min.", "PBE single point, 2 runs (14 atoms, spin-polarised): 34 s (676 k-points) and 2.5 min (9×9×9 k-mesh) on 16 vCPUs.", "PBE relaxation, 4 runs (spin-polarised): from 6 s (14 atoms, 7×7×7 k-mesh, 6 steps) to 3.5 min (28 atoms, 150 k-points, 9 steps) on 16 vCPUs, summing to 4.0 min.", "PBE single point with band energies (14 atoms, 9×9×9 k-mesh, bands at 68 k-points, spin-polarised): 6 s on 16 vCPUs (AMD EPYC).", "PBE single point with band energies (14 atoms, 9×9×9 k-mesh, bands at 2 k-points, spin-polarised): 9 s on 4 vCPUs (AMD EPYC).", "Together these used 3.5 vCPU-hours."]}}